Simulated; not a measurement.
{"formula": "Ni5O6", "space_group": "C2/m", "property": "relaxed structure and formation energy", "method": {"name": "r²SCAN", "program": "dft", "known_error": "On oxides and halides in our tests, it missed measured formation enthalpies by 0.07 eV per atom and volumes by 1% on average. Its competing phases and elements may have used any of our builds. Put on one zero, their energies agreed within 0.13 meV per atom in nine of ten, but about one magnetic run in fifty ended in another state."}, "notes": ["A learned potential took the relaxation's first steps, and DFT finished it. No distortion of lower symmetry was looked for, except any that an order of spins or orbitals brings, so the crystal may be unstable against one.", "The hull is built from a list of measured and predicted phases of these elements, in the same method. Most of those were relaxed by a learned potential and then loosely by DFT, which in a few left the potential's cell as it was.", "In our tests the cohesive energies of 22 transition metals missed by 0.4 eV per atom on average, and a compound carries its elements' errors in proportion.", "A label such as Ni1 counts that element's sites, in the structure's order.", "Our list of phases has no other structure of this formula, so none was compared.", "The relaxed crystal is itself among the listed phases, one from the Materials Project.", "r²SCAN can choose the wrong magnetic order, or give one to a crystal that really has none."], "caution": "Some of these results are doubtful; see the notes after them.", "values": {"formation_energy_eV_per_atom": -1.104, "energy_above_hull_meV_per_atom": 44, "cohesive_energy_eV_per_atom": 4.77, "band_gap_eV": 0.13, "gap_is_direct": false, "least_direct_gap_eV": 0.29, "density_g_per_cm3": 6.21, "volume_Å3_per_atom": 9.47, "magnetic_order": "ferrimagnetic", "kind_of_order_is_decided_in_this_method": true, "net_moment_μB_per_formula_unit": 0.0, "dimensions_of_bonding": 3, "is_polar": false, "nearest_neighbours_Å": {"Ni–O": 1.87}, "neighbours": {"Ni1": "6 O (2 at 1.98 and 4 at 2.07 Å) [NiO₆ octahedron, angles 79 to 101°]", "Ni2": "6 O (2 at 1.87, 2 at 1.92 and 2 at 2.17 Å) [NiO₆ octahedron, uneven bonds, angles 85 to 100°]", "Ni3": "6 O (2 at 2.02, 2 at 2.04 and 2 at 2.14 Å) [NiO₆ octahedron, angles 82 to 103°]", "O1": "5 Ni (2 at 1.92, 1 at 1.98 and 2 at 2.14 Å)", "O2": "5 Ni at 1.87 to 2.17 Å"}, "shortest_distances_of_other_pairs_Å": {"Ni–Ni": 2.77}, "lowest_mixture_of_other_formulas": [{"formula": "Ni7O8", "space_group": "Fm-3m", "share_of_atoms": 0.682, "formation_energy_eV_per_atom": -1.158, "structure_is_from": "our own calculations"}, {"formula": "Ni3O4", "space_group": "Fd-3m", "share_of_atoms": 0.318, "formation_energy_eV_per_atom": -1.127, "structure_is_by_analogy": true}], "energy_above_that_mixture_meV_per_atom": 44}, "structure": {"cell": {"a": 5.099, "b": 8.631, "c": 5.066, "beta": 110.8}, "sites": [["Ni", "2a", 0, 0, 0], ["Ni", "4g", 0, 0.3393, 0], ["Ni", "4h", 0, 0.1695, 0.5], ["O", "4i", 0.2557, 0, 0.7836], ["O", "8j", 0.22, 0.1846, 0.2348]], "relaxed_in": "r²SCAN", "before_relaxation": {"source": "a calculated one from the Materials Project", "space_group": "C2/m", "cell": {"a": 5.082, "b": 8.675, "c": 5.056, "beta": 110.63}, "sites": [["Ni", "2a", 0, 0, 0], ["Ni", "4g", 0, 0.3396, 0], ["Ni", "4h", 0, 0.1674, 0.5], ["O", "4i", 0.2477, 0, 0.7731], ["O", "8j", 0.225, 0.1841, 0.2359]]}}, "notes_on_the_results": {"notes": ["Through their 6 O, Ni1 and Ni2 each share edges with 10 Ni, and corners with 4 Ni (Ni–O–Ni 168 to 173°). Through its 6 O, Ni3 shares edges with 9 Ni, and corners with 6 Ni (Ni–O–Ni 168 to 173°).", "The formation energy is relative to ferromagnetic fcc Ni and O₂ molecules.", "The band gap is indirect, from the zone-boundary point k = (0, 0, 0.5) to the zone-boundary point k = (0, 1, 0.5). Both edges of the gap belong to the spin of the positive moments. The least direct gap within one spin lies at the zone-boundary point k = (0, 1, 0.5). Here k is in the reciprocal axes of the conventional cell.", "Without a U, the gap in r²SCAN of a compound with moments on an open d shell can be several times too narrow."]}, "run_times": {"relaxation_and_ground_state": ["r²SCAN single point, 38 runs: from 8 s (11 atoms, 84 k-points, spin-polarised) to 2.1 min (22 atoms, 224 k-points, spin-polarised) on 4 vCPUs, summing to 22 min.", "r²SCAN single point, 2 runs (spin-polarised, light settings): 5 s (11 atoms, 294 k-points) and 9 s (22 atoms, 144 k-points) on 16 vCPUs (AMD EPYC).", "r²SCAN relaxation, 3 runs (spin-polarised): from 37 s (22 atoms, 96 k-points, 8 steps) to 2.1 min (11 atoms, 360 k-points, 9 steps) on 4 vCPUs, summing to 3.7 min.", "r²SCAN relaxation (22 atoms, 100 k-points, spin-polarised, 9 steps): 5 s on one H100 GPU.", "r²SCAN single point with band energies, 3 runs (11 atoms, 448 k-points, spin-polarised): from 23 s (bands at 27 k-points) to 85 s (bands at 370 k-points) on 4 vCPUs, summing to 2.2 min.", "Together these used 2.0 vCPU-hours and 5 s of an H100."]}}